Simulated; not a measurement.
{"material": "ErBi on Si(111)", "family": "metallic compounds on silicon and germanium", "design": {"semiconductor": "Si", "face": "(111)", "contact": "ErBi"}, "name": "ErBi on Si(111)", "semiconductor": "Si", "semiconductor_face": "(111)", "contact": "ErBi", "contact_structure": "relaxed from COD 1539423", "contact_space_group": "Fm-3m", "spin": "none, so any magnetic order is left out", "terminating_element": null, "segregated_element": null, "method": "Periodic cells of alternating semiconductor and contact, each with two interfaces and its own orientation of the contact, which takes the strain. The learned potential PET-MAD chose each cell's endings and arrangement. Our DFT code then relaxed all but the semiconductor's middle in r²SCAN (PAW, 480 eV). A barrier joins r²SCAN's Fermi level to the bulk's HSE06 band edges through the electrostatic potential in that middle, with spin–orbit coupling in the valence edge. It and the interface energy are means of the cell's two interfaces. The interface energy is against the bulk semiconductor and the strained contact, whose strain energy is the learned potential's, at the chemical potentials given, which are in the middle of any range that is left free, and against the pure element for any added atoms. That with no reservoir has each cell at the potentials that favour it least, of those that the two crystals allow. A relaxation has settled once its forces are under 0.12 eV/Å and the next step promises under 0.03 eV, or once they are under 0.35 eV/Å and two steps have gained under 0.03 eV.", "check_against_measurements": {"summary": "This method failed its comparison with measurements on such contacts. Against published barriers of 12 compound contacts on Si and Ge, half of them sputtered nitrides and most with one reading, it was 0.30 eV off (root mean square). The difference between two contacts was 0.36 eV off, which is worse than the 0.26 eV of predicting none, and had the right sign in only 7 of 18 pairs that differ by 0.2 eV or more. Three of the nitrides, including the worst miss, had an amorphous layer at the interface, which the calculation lacks, but it fails without them too. SiGe and interface energies are unchecked. So these values are this method's, and aren't known to be a real contact's.", "properties": {}}, "known_limit": "Where our DFT code holds a lanthanide's 4f shell in the core, it uses pslibrary's PAW files with an added f projector. That projector was set by agreement with VASP, so a repeat in VASP isn't wholly independent.", "notes": ["with one cell, the barrier is that of the arrangement found, and another search could give a different one", "the 4f electrons of Er are held in the core, as for a trivalent atom", "every interface is clean and at 0 K; the search lets the outer 3 to 4 Å of each crystal mix, which for a reactive metal can take up most or all of the contact, as that may be only 11 Å thick", "the search is short and can miss the lowest arrangement, and the barriers have no image lowering or band bending", "the k-mesh is shifted to leave out the zone's centre, so states at a band's very edge aren't sampled; a negative barrier means that the Fermi level lies in the band, and its size is rough", "VASP supplied the band edges' small steps from the k-mesh to the true extrema, and the spin–orbit shift", "the learned potential was given Y in place of Er"], "electron_barrier_eV": 0.43, "hole_barrier_eV": 0.69, "hse06_band_gap_eV": 1.12, "interface_energy_J_per_m2": 0.65, "interface_energy_with_no_reservoir_J_per_m2": 1.15, "values_are": "means over the cells", "cells_without_a_result": 0, "barrier_standard_error_eV": 0.14, "barrier_standard_error_is": "from the 0.14 eV by which such a contact's cells usually scatter", "chemical_potentials_against_the_elements_eV": {"Si": 0.0, "Er": -1.06, "Bi": -1.06}, "cells": [{"contact_face": "(111)", "contact_strains_percent": [0.5, 0.5], "area_angstrom2": 51.3, "formula": "Bi9Er12Si64", "electron_barrier_eV": 0.43, "hole_barrier_eV": 0.69, "interface_energy_J_per_m2": 0.65, "k_mesh": [4, 4, 1], "largest_force_eV_per_angstrom": 0.072, "relaxation_settled": true, "thickest_mixed_layer_angstrom": 0.0, "contact_atoms": 21, "contact_atoms_over_3.6_angstrom_from_the_semiconductors": 15, "structure_from_the_learned_potential": {"lattice_angstrom": [[7.693, 0.0, 0.0], [-3.846, 6.662, 0.0], [-3.846, 0.01, 38.506]], "species": ["Bi", "Bi", "Bi", "Er", "Er", "Er", "Si", "Si", "Si", "Si", "Si", "Si", "Si", "Si", "Si", "Si", "Si", "Si", "Si", "Si", "Si", "Si", "Si", "Si", "Si", "Si", "Si", "Si", "Si", "Si", "Si", "Si", "Si", "Si", "Si", "Si", "Si", "Si", "Si", "Si", "Si", "Si", "Si", "Si", "Si", "Si", "Si", "Si", "Si", "Si", "Si", "Si", "Si", "Si", "Si", "Si", "Si", "Si", "Si", "Si", "Si", "Si", "Si", "Si", "Si", "Si", "Si", "Si", "Si", "Si", "Er", "Er", "Er", "Bi", "Bi", "Bi", "Er", "Er", "Er", "Bi", "Bi", "Bi", "Er", "Er", "Er"], "cartesian_positions_angstrom": [[1.167, 2.264, -15.559], [1.294, 6.564, -15.552], [-2.493, 4.519, -15.551], [3.831, 2.227, -14.173], [3.842, 6.67, -13.626], [-0.001, 4.449, -13.418], [1.984, 5.513, -11.503], [-1.907, 5.624, -11.503], [-0.054, 2.202, -11.504], [3.859, 2.227, -11.367], [1.904, 3.294, -10.616], [-1.934, 3.382, -10.614], [0.058, 6.663, -10.617], [3.856, 6.667, -10.563], [-1.902, 3.356, -8.253], [1.902, 3.334, -8.254], [0.019, 6.64, -8.254], [3.851, 6.665, -8.213], [3.843, 4.428, -7.472], [1.947, 1.111, -7.472], [5.766, 1.128, -7.472], [0.007, 4.443, -7.442], [1.923, 1.11, -5.104], [0.0, 4.442, -5.104], [5.77, 1.11, -5.104], [3.846, 4.442, -5.104], [3.846, 2.221, -4.318], [1.923, 5.552, -4.318], [0.0, 2.221, -4.318], [-1.923, 5.552, -4.318], [3.846, 2.221, -1.963], [1.923, 5.552, -1.963], [0.0, 2.221, -1.963], [-1.923, 5.552, -1.963], [-1.923, 3.331, -1.178], [-3.846, 6.662, -1.178], [1.923, 3.331, -1.178], [0.0, 6.662, -1.178], [-1.923, 3.331, 1.178], [-3.846, 6.662, 1.178], [1.923, 3.331, 1.178], [0.0, 6.662, 1.178], [0.0, 4.442, 1.963], [1.923, 1.11, 1.963], [3.846, 4.442, 1.963], [5.77, 1.11, 1.963], [0.0, 4.442, 4.318], [1.923, 1.11, 4.318], [3.846, 4.442, 4.318], [5.77, 1.11, 4.318], [1.923, 5.552, 5.104], [3.846, 2.221, 5.104], [-1.923, 5.552, 5.104], [0.0, 2.221, 5.104], [-0.006, 2.219, 7.441], [-1.945, 5.55, 7.47], [3.851, 2.234, 7.47], [1.926, 5.534, 7.47], [-0.006, 6.661, 8.213], [-0.018, 0.021, 8.25], [-1.902, 3.328, 8.253], [1.903, 3.305, 8.252], [3.833, 0.001, 10.564], [7.63, 0.004, 10.61], [-1.908, 3.371, 10.616], [1.927, 3.283, 10.614], [3.829, 4.439, 11.361], [5.706, 1.151, 11.5], [1.896, 1.039, 11.502], [0.048, 4.466, 11.501], [-0.014, 2.226, 13.421], [3.84, 0.004, 13.627], [3.841, 4.456, 14.167], [2.472, 2.162, 15.545], [-1.188, 4.419, 15.553], [6.378, 0.116, 15.556], [1.31, 4.473, 17.436], [1.277, -0.025, 17.437], [5.086, 2.256, 17.436], [-0.012, 2.235, 19.201], [3.837, 4.457, 19.302], [3.838, 0.016, 19.252], [6.404, 0.054, 21.068], [2.52, 2.218, 21.066], [-1.253, 4.44, 21.066]]}, "structure_relaxed_in_r2scan": {"lattice_angstrom": [[7.693, 0.0, 0.0], [-3.846, 6.662, 0.0], [-3.837, 0.004, 38.25]], "species": ["Bi", "Bi", "Bi", "Er", "Er", "Er", "Si", "Si", "Si", "Si", "Si", "Si", "Si", "Si", "Si", "Si", "Si", "Si", "Si", "Si", "Si", "Si", "Si", "Si", "Si", "Si", "Si", "Si", "Si", "Si", "Si", "Si", "Si", "Si", "Si", "Si", "Si", "Si", "Si", "Si", "Si", "Si", "Si", "Si", "Si", "Si", "Si", "Si", "Si", "Si", "Si", "Si", "Si", "Si", "Si", "Si", "Si", "Si", "Si", "Si", "Si", "Si", "Si", "Si", "Si", "Si", "Si", "Si", "Si", "Si", "Er", "Er", "Er", "Bi", "Bi", "Bi", "Er", "Er", "Er", "Bi", "Bi", "Bi", "Er", "Er", "Er"], "cartesian_positions_angstrom": [[1.154, 2.258, -15.488], [1.291, 6.563, -15.467], [-2.512, 4.502, -15.467], [3.808, 2.216, -14.152], [3.831, 6.665, -13.631], [-0.006, 4.434, -13.393], [1.978, 5.5, -11.502], [-1.899, 5.62, -11.505], [-0.043, 2.202, -11.494], [3.871, 2.227, -11.372], [1.916, 3.294, -10.62], [-1.923, 3.376, -10.624], [0.056, 6.665, -10.629], [3.853, 6.66, -10.589], [-1.904, 3.359, -8.263], [1.903, 3.327, -8.26], [0.024, 6.641, -8.266], [3.852, 6.661, -8.226], [3.84, 4.428, -7.475], [1.945, 1.107, -7.476], [5.768, 1.129, -7.477], [0.006, 4.444, -7.444], [1.923, 1.11, -5.104], [0.0, 4.442, -5.104], [5.77, 1.11, -5.104], [3.846, 4.442, -5.104], [3.846, 2.221, -4.318], [1.923, 5.552, -4.318], [0.0, 2.221, -4.318], [-1.923, 5.552, -4.318], [3.846, 2.221, -1.963], [1.923, 5.552, -1.963], [0.0, 2.221, -1.963], [-1.923, 5.552, -1.963], [-1.923, 3.331, -1.178], [-3.846, 6.662, -1.178], [1.923, 3.331, -1.178], [0.0, 6.662, -1.178], [-1.923, 3.331, 1.178], [-3.846, 6.662, 1.178], [1.923, 3.331, 1.178], [0.0, 6.662, 1.178], [0.0, 4.442, 1.963], [1.923, 1.11, 1.963], [3.846, 4.442, 1.963], [5.77, 1.11, 1.963], [0.0, 4.442, 4.318], [1.923, 1.11, 4.318], [3.846, 4.442, 4.318], [5.77, 1.11, 4.318], [1.923, 5.552, 5.104], [3.846, 2.221, 5.104], [-1.923, 5.552, 5.104], [0.0, 2.221, 5.104], [-0.006, 2.218, 7.448], [-1.945, 5.556, 7.48], [3.852, 2.236, 7.479], [1.924, 5.534, 7.481], [-0.007, 6.665, 8.236], [-0.024, 0.02, 8.272], [-1.904, 3.335, 8.268], [1.903, 3.306, 8.27], [3.834, 0.008, 10.603], [7.637, -0.004, 10.638], [-1.92, 3.368, 10.63], [1.922, 3.295, 10.635], [3.823, 4.436, 11.399], [5.716, 1.161, 11.517], [1.891, 1.052, 11.521], [0.038, 4.464, 11.51], [-0.005, 2.24, 13.424], [3.848, 0.011, 13.652], [3.862, 4.471, 14.19], [2.5, 2.176, 15.513], [-1.173, 4.427, 15.53], [6.378, 0.121, 15.518], [1.331, 4.463, 17.375], [1.271, -0.017, 17.372], [5.086, 2.259, 17.374], [-0.018, 2.237, 19.103], [3.853, 4.452, 19.219], [3.842, 0.013, 19.158], [6.409, 0.043, 20.944], [2.506, 2.22, 20.94], [-1.248, 4.433, 20.942]]}}], "notes_on_the_results": {"notes": ["the search could add or remove atoms at the chemical potentials given, as if from a reservoir, and the interface energy includes what that gained; had the two crystals been their only source, with pure elements left over, the same cells would give 1.15 J/m², or less if those elements reacted in turn"]}, "run_times": ["structure search with the learned potential PET-MAD (85 atoms): 367 s on 16 vCPUs (Intel Xeon).", "r²SCAN relaxation in our DFT code (85 atoms): 44 s on 16 vCPUs (AMD EPYC).", "r²SCAN single point in our DFT code (85 atoms): 132 s on 16 vCPUs (AMD EPYC)."]}